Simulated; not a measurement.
{"material": "amorphous SiO₂/largely crystalline HfO₂ with an oxide layer of 50% Ga and 50% Sn, at 3.6×10¹⁴ cations/cm²", "family": "thinner and thicker dipole layers between amorphous silica and largely crystalline hafnia", "design": {"dopant": "Sn", "codopant": "Ga", "share": 50, "cations": 4}, "added_cations_1e14_per_cm2": {"Ga": 1.81, "Sn": 1.81}, "method": "Learned potentials made this structure. NEP89 quenched the two films, and PET-MAD relaxed them, and then, with every mass set to 25 u, melted the middle of the stack at 5000 K, held it at 3200 K for 4.5 ps, cooled it to 1400 K in 9 ps and then to 100 K, and relaxed it. r²SCAN at 500 eV (PAW, Γ point, dipole correction) then relaxed it for up to 12 steps, towards 0.12 eV/Å. Atoms tagged 0 stayed where the potentials put them, and those tagged 2 moved as one body. The undoped stacks' and crystalline oxides' values were calculated beforehand in the DFT code, with the same PAW files. A threshold shift is the vacuum step of a blank, which is the same stack with a layer of HfO₂, less this stack's. The blank's layer has as many cations as this one. What HSE06 adds to the blank is taken from a blank with eight. No cell was tested for whether bonds still join the silica to the hafnia.", "check_against_measurements": "At this dose the method failed its check. With La, Al and Y, mean shifts from the blank were 0.165 V off, where predicting no shift gives 0.166, though the three came out in the measured order. From the stack with no layer, which wasn't the check's zero, they were 0.05 V off. The measured values were interpolated or scaled from other doses, and the other elements and quantities are unchecked at this one. No measured shift was compared for Ga. No measured shift was compared for Sn.", "limits": "There is no silicon channel, gate metal or fixed charge, and the layer was put at the interface by hand. The potentials have no explicit long-range electrostatics. PET-MAD's energies favour large dipoles more than r²SCAN's do, so it probably exaggerates differences between layers. The slab's free faces can set its gap. The melt's height is fixed by an assumed volume for each oxide, which the added thickness mostly repeats.", "note": "This is one small glass. Its step scatters from glass to glass by 0.6 to 1.2 V, depending on the layer, so only the mean of many is a prediction. A state's shares are as the DFT code divides it among the atoms, and another division would give other shares.", "zero_of_the_shifts": "The blank only adds HfO₂ to HfO₂, which should shift nothing, yet its vacuum step lies 0.21 ± 0.05 V from that of the stack with no layer, for an unknown cause. So the zero of these shifts is unsure by about that much, and those from the blank were mostly more negative than the measured ones.", "threshold_shift_of_all_cells_V": {"mean": 0.028, "standard_error": 0.079, "cells": 119, "mean_from_the_stack_with_no_layer": 0.277}, "r2SCAN": {"vacuum_step_hafnia_less_silica_eV": -1.19, "slab_gap_eV": 4.096, "highest_filled_state_shares": {"Si": 0.0, "O": 0.96, "Hf": 0.02, "Ga": 0.01, "Sn": 0.0}, "lowest_empty_state_shares": {"Si": 0.05, "O": 0.6, "Hf": 0.1, "Ga": 0.03, "Sn": 0.23}, "threshold_shift_V": 0.502, "largest_force_left_eV_per_angstrom": 0.074, "dopants": {"Ga": {"effective_coordination_number": 5.4, "oxygen_bond_angstrom": 1.98, "share_of_its_oxygens_on_Si": 0.22, "share_of_its_oxygens_on_Hf": 1.0}, "Sn": {"effective_coordination_number": 4.86, "oxygen_bond_angstrom": 2.003, "share_of_its_oxygens_on_Si": 0.5, "share_of_its_oxygens_on_Hf": 0.6}}, "Si_O_Si_bridges": 43, "oxygens_on_one_Si": 10, "O_O_bonds": 0}, "structure_from_the_learned_potentials": {"cell_angstrom": [10.5, 10.5, 28.0], "elements": "Si O O O O O O O O O Si O Si O O Si Si Si O O O O Si O O O O O Si O O Si O O O Si Si O O O O O O O O Si O Si O O Si Si Si O Si Si Si Si O O Si O O Si O O O Si O O Si O O O Hf Hf Hf O O Hf Hf O O O O Hf O O O Hf O O Hf O O O Hf O O Hf Hf Hf O Hf O O O O Hf O Hf O O O Hf Hf O O O O Hf O Hf O Hf O O O O Hf O O O O O O O Hf O O O O Hf Hf O O O Ga Ga O O O Sn Sn O", "tags": "10111111100010110000100100100100111111000100100010111111100011001100011121121111111122221112121212122121122122222111212221212212122211211121122211111111111", "positions_angstrom": [[6.383, 4.498, 11.807], [1.604, 3.578, 8.774], [8.848, 1.688, 9.9], [3.287, 4.471, 13.534], [6.341, 6.105, 12.078], [5.445, 8.425, 13.426], [9.668, 10.237, 12.914], [5.648, 4.457, 10.36], [7.571, 8.382, 11.976], [5.848, 6.997, 9.137], [1.526, 3.075, 7.241], [8.261, 9.441, 5.51], [9.041, 2.872, 10.996], [1.726, 1.472, 7.176], [2.703, 8.232, 9.917], [2.381, 6.836, 10.662], [8.939, 3.014, 6.156], [4.393, 4.19, 7.183], [9.164, 0.213, 7.633], [5.529, 4.785, 6.125], [5.754, 3.812, 13.129], [5.599, 0.946, 6.338], [9.341, 0.075, 6.015], [1.92, 6.554, 12.234], [7.541, 5.536, 7.694], [2.897, 3.779, 6.577], [8.866, 10.039, 15.456], [0.413, 10.182, 5.753], [8.28, 0.438, 8.953], [1.995, 4.08, 11.334], [4.138, 5.215, 8.416], [7.196, 8.347, 6.142], [10.065, 3.966, 10.381], [10.134, 8.207, 11.392], [2.649, 0.181, 10.341], [2.546, 0.14, 11.999], [2.846, 9.622, 9.106], [4.443, 7.754, 17.108], [1.435, 9.415, 7.993], [3.192, 10.084, 6.105], [8.231, 4.339, 5.453], [1.646, 9.388, 12.56], [5.116, 2.912, 7.879], [6.744, 0.899, 8.668], [8.406, 6.968, 9.877], [7.1, 5.345, 6.135], [7.702, 2.66, 7.18], [7.386, 6.855, 8.638], [7.456, 6.881, 14.188], [7.171, 6.848, 5.454], [1.08, 4.4, 10.036], [4.932, 5.745, 9.69], [2.011, 4.979, 12.708], [7.748, 3.725, 11.469], [6.638, 7.442, 12.909], [8.649, 8.313, 10.766], [0.101, 8.905, 12.803], [1.708, 10.411, 6.737], [7.702, 8.119, 7.671], [9.097, 1.572, 5.364], [4.645, 4.081, 14.319], [3.876, 6.242, 10.77], [4.488, 10.1, 8.334], [6.295, 1.896, 7.477], [8.399, 9.633, 9.884], [4.056, 10.499, 12.612], [5.653, 8.899, 6.16], [4.717, 10.113, 6.725], [10.487, 3.394, 6.667], [0.718, 4.5, 13.566], [5.154, 10.023, 13.71], [1.312, 5.996, 9.758], [4.832, 5.978, 22.636], [1.262, 5.914, 19.05], [5.323, 9.598, 17.297], [6.271, 9.481, 21.109], [0.073, 2.701, 16.915], [4.923, 5.32, 15.312], [3.732, 5.996, 18.692], [8.176, 0.808, 18.527], [5.193, 5.787, 17.243], [4.132, 1.156, 17.441], [6.585, 2.493, 18.959], [6.539, 6.079, 18.845], [2.39, 5.98, 22.584], [1.021, 2.48, 21.104], [10.083, 9.48, 22.635], [5.156, 0.731, 20.818], [4.299, 3.886, 17.681], [5.663, 2.508, 17.079], [9.103, 9.433, 18.668], [10.405, 7.73, 20.821], [8.496, 0.825, 13.989], [5.157, 7.729, 20.822], [4.615, 2.661, 15.19], [10.406, 4.231, 20.82], [0.23, 9.46, 17.286], [2.39, 2.481, 22.577], [6.951, 8.209, 16.707], [8.937, 4.229, 22.213], [6.274, 2.48, 21.114], [8.02, 4.325, 18.486], [10.083, 5.98, 22.635], [7.913, 7.804, 18.492], [9.631, 2.218, 15.032], [5.156, 4.229, 20.821], [2.432, 0.728, 20.622], [6.734, 4.253, 16.947], [1.022, 5.981, 21.109], [2.391, 9.484, 22.582], [3.684, 4.228, 22.21], [7.642, 2.483, 22.591], [7.684, 4.226, 20.628], [10.271, 8.008, 14.111], [2.58, 4.26, 18.557], [0.134, 6.009, 17.407], [7.684, 0.736, 20.628], [1.634, 2.344, 18.702], [7.683, 7.73, 20.628], [4.832, 9.479, 22.633], [3.684, 0.728, 22.207], [9.957, 0.823, 17.366], [6.271, 5.979, 21.111], [9.098, 6.082, 18.778], [3.686, 7.728, 22.211], [7.641, 9.484, 22.582], [6.535, 9.454, 18.964], [2.434, 4.232, 20.623], [4.479, 10.236, 15.221], [8.936, 7.73, 22.211], [10.085, 2.479, 22.633], [10.405, 0.73, 20.817], [1.435, 7.649, 17.079], [9.466, 7.657, 16.845], [4.832, 2.478, 22.636], [1.961, 10.472, 16.796], [1.273, 9.47, 19.018], [2.842, 7.807, 18.503], [7.642, 5.981, 22.584], [9.515, 2.237, 12.438], [9.429, 4.416, 16.879], [2.434, 7.73, 20.627], [1.021, 9.48, 21.108], [8.937, 0.73, 22.212], [1.688, 2.173, 15.395], [6.576, 0.333, 13.674], [9.152, 2.647, 18.625], [2.586, 0.538, 18.608], [3.159, 1.09, 15.762], [1.914, 1.505, 12.557], [1.406, 4.416, 16.965], [6.809, 0.769, 16.989], [0.661, 2.531, 13.666], [8.505, 8.14, 15.182], [3.844, 9.564, 18.741]]}, "structure_after_r2SCAN": {"cell_angstrom": [10.5, 10.5, 28.0], "elements": "Si O O O O O O O O O Si O Si O O Si Si Si O O O O Si O O O O O Si O O Si O O O Si Si O O O O O O O O Si O Si O O Si Si Si O Si Si Si Si O O Si O O Si O O O Si O O Si O O O Hf Hf Hf O O Hf Hf O O O O Hf O O O Hf O O Hf O O O Hf O O Hf Hf Hf O Hf O O O O Hf O Hf O O O Hf Hf O O O O Hf O Hf O Hf O O O O Hf O O O O O O O Hf O O O O Hf Hf O O O Ga Ga O O O Sn Sn O", "tags": "10111111100010110000100100100100111111000100100010111111100011001100011121121111111122221112121212122121122122222111212221212212122211211121122211111111111", "positions_angstrom": [[6.489, 4.494, 11.712], [1.604, 3.578, 8.774], [8.894, 1.694, 9.845], [3.36, 4.556, 13.443], [6.489, 6.095, 12.014], [5.683, 8.431, 13.315], [9.932, 10.29, 12.703], [5.767, 4.472, 10.265], [7.889, 8.303, 12.019], [5.848, 6.997, 9.137], [1.526, 3.075, 7.241], [8.261, 9.441, 5.51], [9.132, 2.893, 10.907], [1.726, 1.472, 7.176], [2.831, 8.224, 9.843], [2.452, 6.86, 10.605], [8.939, 3.014, 6.156], [4.393, 4.19, 7.183], [9.164, 0.213, 7.633], [5.529, 4.785, 6.125], [5.786, 3.798, 12.972], [5.599, 0.946, 6.338], [9.341, 0.075, 6.015], [1.961, 6.63, 12.17], [7.541, 5.536, 7.694], [2.897, 3.779, 6.577], [9.252, 10.047, 15.257], [0.413, 10.182, 5.753], [8.28, 0.438, 8.953], [1.944, 4.123, 11.333], [4.138, 5.215, 8.416], [7.196, 8.347, 6.142], [10.05, 4.057, 10.258], [10.357, 8.288, 11.144], [2.72, 0.217, 10.252], [2.771, 0.169, 11.9], [2.892, 9.628, 9.057], [4.81, 7.856, 16.831], [1.435, 9.415, 7.993], [3.192, 10.084, 6.105], [8.231, 4.339, 5.453], [1.891, 9.398, 12.438], [5.116, 2.912, 7.879], [6.744, 0.899, 8.668], [8.46, 6.964, 9.832], [7.1, 5.345, 6.135], [7.702, 2.66, 7.18], [7.386, 6.855, 8.638], [7.658, 6.828, 14.158], [7.171, 6.848, 5.454], [1.086, 4.455, 9.994], [4.962, 5.733, 9.67], [2.052, 5.077, 12.678], [7.829, 3.671, 11.442], [6.856, 7.393, 12.873], [8.805, 8.311, 10.686], [0.333, 8.943, 12.582], [1.708, 10.411, 6.737], [7.702, 8.119, 7.671], [9.097, 1.572, 5.364], [4.736, 4.134, 14.173], [3.913, 6.19, 10.775], [4.488, 10.1, 8.334], [6.295, 1.896, 7.477], [8.381, 9.631, 9.877], [4.316, 10.496, 12.416], [5.653, 8.899, 6.16], [4.717, 10.113, 6.725], [10.487, 3.394, 6.667], [0.803, 4.581, 13.578], [5.43, 10.047, 13.517], [1.377, 6.031, 9.698], [5.276, 6.073, 22.366], [1.682, 6.036, 18.774], [5.69, 9.693, 17.053], [6.715, 9.576, 20.839], [0.452, 2.782, 16.71], [5.116, 5.366, 15.124], [4.131, 6.104, 18.418], [8.563, 0.876, 18.255], [5.579, 5.898, 16.998], [4.517, 1.248, 17.248], [6.986, 2.575, 18.686], [6.953, 6.161, 18.582], [2.835, 6.075, 22.314], [1.465, 2.576, 20.834], [10.527, 9.575, 22.365], [5.6, 0.826, 20.548], [4.729, 3.978, 17.52], [6.04, 2.6, 16.855], [9.516, 9.501, 18.404], [10.849, 7.826, 20.551], [8.781, 0.843, 13.839], [5.601, 7.824, 20.552], [4.764, 2.722, 15.04], [10.851, 4.326, 20.55], [0.594, 9.543, 17.0], [2.835, 2.576, 22.307], [7.312, 8.297, 16.483], [9.381, 4.324, 21.943], [6.718, 2.575, 20.844], [8.416, 4.417, 18.204], [10.527, 6.075, 22.365], [8.322, 7.881, 18.24], [9.892, 2.238, 14.872], [5.6, 4.324, 20.551], [2.876, 0.823, 20.352], [7.112, 4.336, 16.655], [1.466, 6.076, 20.839], [2.835, 9.579, 22.312], [4.128, 4.323, 21.94], [8.086, 2.578, 22.321], [8.129, 4.321, 20.358], [10.492, 7.99, 13.84], [2.979, 4.363, 18.297], [0.531, 6.091, 17.139], [8.128, 0.831, 20.359], [2.015, 2.445, 18.457], [8.127, 7.825, 20.358], [5.276, 9.574, 22.363], [4.129, 0.824, 21.937], [10.344, 0.901, 17.14], [6.715, 6.074, 20.841], [9.514, 6.162, 18.529], [4.13, 7.824, 21.941], [8.085, 9.579, 22.312], [6.96, 9.578, 18.696], [2.878, 4.327, 20.353], [4.802, 10.329, 15.024], [9.38, 7.825, 21.942], [10.529, 2.574, 22.363], [10.849, 0.825, 20.547], [1.804, 7.743, 16.789], [9.822, 7.708, 16.584], [5.276, 2.573, 22.366], [2.346, 10.56, 16.543], [1.678, 9.558, 18.742], [3.214, 7.899, 18.214], [8.086, 6.076, 22.314], [9.752, 2.29, 12.295], [9.813, 4.496, 16.632], [2.878, 7.825, 20.357], [1.465, 9.575, 20.838], [9.381, 0.825, 21.942], [1.962, 2.263, 15.214], [6.868, 0.326, 13.453], [9.529, 2.73, 18.385], [2.981, 0.615, 18.353], [3.498, 1.223, 15.548], [2.19, 1.528, 12.515], [1.807, 4.513, 16.713], [7.202, 0.876, 16.687], [0.889, 2.599, 13.512], [8.804, 8.159, 14.953], [4.241, 9.637, 18.499]]}, "run_times": ["melt and quench of 2 cells with the learned potential PET-MAD, 64 runs (155 atoms): 1,915 to 4,981 s each on 4 vCPUs (AMD EPYC, Intel Xeon).", "r²SCAN relaxation, 128 runs (155 atoms): 108 to 999 s each on 16 vCPUs (AMD EPYC, Intel Xeon).", "HSE06 single point, 4 runs (155 atoms): 549 to 798 s each on 16 vCPUs (AMD EPYC, Intel Xeon)."]}